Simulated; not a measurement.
{"formula": "YFe2Ga", "space_group": "Pmma", "property": "magnetic ground state among collinear orders", "method": {"name": "r²SCAN", "program": "dft", "known_error": "On metals of V to Ni other than oxides and halides in our tests, it told rightly whether a magnet has a net moment or is an antiferromagnet in 82 of 96, made strong magnets' net moments 14% too large on average, and gave moments to 13 of 22 that have no magnetic order. Its competing phases and elements may have used any of our builds. Put on one zero, their energies agreed within 0.13 meV per atom in nine of ten, but about one magnetic run in fifty ended in another state."}, "notes": ["The moments are spins alone, and a site's is that within a sphere whose radius is about 0.4 of its atom's shortest bond.", "A label such as Fe1 counts that element's sites, in the structure's order.", "Moments that are too large can reverse the polarisation's sign, as they do in iron.", "r²SCAN puts the magnetic metals Cr, Fe and Co too low in energy beside many of their compounds, so one that has been made can seem unstable, most of all where that element is among its competing phases.", "In our tests r²SCAN made most magnetic metals' net moments too large, a few by over half. A weak moment can be several times too large, and even a large one may not be real."], "caution": "Some of these results are doubtful; see the notes after them.", "structure": {"cell": {"a": 5.022, "b": 3.951, "c": 6.903}, "sites": [["Y", "2e", 0.25, 0, 0.3181], ["Fe", "2b", 0, 0.5, 0], ["Fe", "2e", 0.25, 0, 0.9038], ["Ga", "2f", 0.25, 0.5, 0.6732]], "relaxed_in": "r²SCAN", "starting_structure": "a calculated one, made by putting other elements into a structure from the Materials Project or the Crystallography Open Database and relaxing it with the learned potential PET-OMat"}, "values": {"magnetic_order": "ferromagnetic", "kind_of_order_is_decided_in_this_method": true, "net_moment_μB_per_formula_unit": 4.27, "magnetisation_T": 0.73, "site_moments_μB": {"Y": -0.18, "Fe1": 2.51, "Fe2": 2.52, "Ga": -0.07}, "spin_polarisation_at_fermi_level_percent": -13, "list_of_orders": [{"order": "parallel spins", "energy_meV_per_magnetic_atom": 0}, {"order": "spins opposed in none of the Fe1–Fe2 pairs at 2.43 Å, none of the Fe2–Fe2 pairs at 2.84 Å and all at 6.11 Å", "energy_meV_per_magnetic_atom": 4.8}, {"order": "spins opposed in 1/4 of the Fe1–Fe2 pairs at 2.43 Å, half of the Fe2–Fe2 pairs at 2.84 Å and half at 6.11 Å", "energy_meV_per_magnetic_atom": 136}, {"order": "spins opposed in all of the Fe1–Fe2 pairs at 2.43 Å, none of the Fe2–Fe2 pairs at 2.84 Å and all at 6.11 Å", "energy_meV_per_magnetic_atom": 403}]}, "ground_state": {"method": "r²SCAN", "program": "dft", "energy_above_hull_meV_per_atom": 87}, "notes_on_the_results": {"notes": ["By their coarse meshes of k-points, the list's energies can be several meV off.", "The polarisation is averaged over about 0.1 eV, and is negative since it favours the minority spin.", "This is the lowest state found from 20 collinear starts. The list's distances and energies, per Fe, are from rougher runs with fewer k-points, on the structure relaxed from parallel spins. With the two compared states relaxed and with the full k-points, the best other state lies 4.3 meV per Fe higher. The list leaves out further states, from +182 up."]}}